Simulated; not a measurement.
{"material": "amorphous Hf₅₁Al₂₆Ti₂₃ oxide", "nominal_atomic_percent": {"Al": 9.06, "Hf": 17.77, "O": 65.16, "Ti": 8.01}, "how_its_cells_were_made": "The learned potential PET-MAD-S 1.6 cooled 6 melts of about 100 atoms (starting temperature 4000 to 4400 K) at 88 to 97 K/ps, with its pressure corrected to DFT's, to 45% of their starting temperature, and then to 300 K in a few ps. VASP, in r²SCAN+rVV10 without spin, then relaxed each glass's atoms and volume at 0 K. Springs kept the hot anions from pairing. So fast a quench leaves more disorder than a real glass has, and the composition may really crystallise or unmix.", "cell": "Number 2 of 6. One cell's values scatter about the glass's.", "atoms_in_the_cell": {"Al": 8, "Hf": 18, "O": 64, "Ti": 8}, "structure": {"method": "A learned potential's quench, last relaxed in r²SCAN+rVV10 by our DFT code.", "cubic_cell_side_angstrom": 10.533, "positions_angstrom": {"Al": [[9.55, 9.15, 10.15], [9.84, 6.17, 0.67], [1.29, 1.91, 8.09], [9.68, 3.37, 9.87], [3.69, 6.83, 5.48], [4.12, 1.42, 8.8], [4.87, 9.11, 7.17], [2.18, 2.5, 0.24]], "Hf": [[3.79, 4.47, 8.06], [6.25, 6.08, 4.34], [3.52, 3.26, 5.43], [6.92, 6.44, 7.62], [0.72, 6.46, 8.64], [7.49, 9.73, 2.19], [6.17, 9.33, 9.8], [6.97, 2.29, 0.37], [2.24, 1.6, 3.12], [4.58, 3.81, 2.47], [0.22, 0.81, 5.62], [6.58, 6.0, 0.38], [9.54, 4.05, 6.13], [10.22, 0.8, 1.48], [1.49, 9.05, 3.43], [2.39, 9.6, 0.09], [5.0, 0.14, 4.25], [4.6, 7.94, 1.98]], "O": [[7.75, 4.48, 7.03], [3.07, 5.14, 6.26], [0.03, 2.49, 6.95], [7.85, 3.58, 9.49], [3.42, 8.29, 6.56], [9.03, 2.0, 0.28], [7.74, 6.53, 9.41], [5.77, 10.04, 5.99], [9.18, 3.52, 2.58], [4.67, 7.53, 4.07], [7.37, 1.65, 7.28], [10.5, 5.11, 7.41], [10.37, 4.99, 10.06], [8.14, 7.18, 6.24], [10.48, 4.96, 4.52], [5.58, 2.27, 9.33], [6.65, 8.14, 0.95], [4.72, 10.38, 8.39], [10.27, 8.21, 3.9], [3.46, 2.37, 1.58], [4.92, 4.5, 4.34], [2.98, 5.34, 1.84], [8.08, 9.43, 9.31], [9.26, 9.35, 1.39], [3.15, 3.72, 9.87], [3.1, 10.3, 3.86], [9.12, 10.06, 6.05], [0.3, 10.34, 10.26], [2.44, 3.87, 3.69], [1.92, 1.95, 5.17], [6.67, 0.36, 0.57], [8.33, 5.68, 1.38], [0.21, 5.97, 2.19], [5.12, 3.28, 6.8], [5.85, 8.1, 8.17], [7.62, 9.44, 4.18], [2.57, 8.15, 1.81], [0.4, 7.74, 7.14], [4.34, 9.37, 0.35], [4.24, 2.04, 3.93], [1.15, 0.26, 7.51], [4.66, 6.85, 0.11], [7.78, 4.43, 4.4], [2.64, 5.93, 9.0], [8.07, 6.86, 3.7], [1.32, 9.57, 5.41], [0.75, 2.64, 9.54], [2.2, 6.87, 4.32], [5.59, 5.06, 8.62], [0.34, 0.55, 3.58], [1.67, 10.45, 1.81], [5.48, 9.68, 2.67], [6.63, 1.4, 4.47], [2.03, 8.51, 8.98], [6.47, 2.94, 2.23], [5.73, 6.07, 2.37], [5.24, 4.4, 0.58], [10.29, 7.52, 10.17], [8.38, 1.01, 2.52], [5.4, 6.41, 6.16], [8.98, 2.04, 5.1], [3.0, 2.44, 7.63], [0.99, 2.38, 1.59], [2.78, 1.02, 9.88]], "Ti": [[3.58, 5.4, 0.17], [1.66, 8.99, 7.17], [7.95, 2.59, 3.52], [9.06, 5.29, 3.2], [1.52, 5.46, 3.43], [6.66, 3.23, 7.91], [8.84, 8.31, 4.97], [7.58, 0.58, 5.84]]}}, "density": {"method": "The volume that VASP's r²SCAN+rVV10 gave after the learned potential's quench.", "known_error": "It was 4% from the measured density (root mean square) in 45 oxide glasses and dense films.", "g_per_cm3": 6.87}, "thermal_conductivity": {"method": "Calculated by the harmonic theory of Allen and Feldman, in r²SCAN+rVV10 without spin, by our plane-wave PAW DFT code. That relaxed the cell's atoms again at its volume, to 0.003 eV/Å, and found its force constants by perturbation theory, at 500 eV and Γ. They were interpolated to 4×4×4 wavevectors, with the long-ranged forces of the Born charges. A mode's diffusivity sums its couplings to the others by the heat flux, and we gave that sum's delta function a Gaussian's standard deviation of 1.3 meV, which is four spacings of the lower half of the modes. The modes have Bose–Einstein statistics, and the structure is frozen at every temperature. Anharmonicity, the long free paths of sound waves, any electrons' heat and a film's interfaces are left out.", "known_error": "It usually reads low, and it failed its check on films. For about 55 bulk oxide glasses at room temperature, it gave a median 0.8 of the measured value, and 0.65 to 1.1 for eight in ten. About a quarter of those were measured as diffusivities, which we multiplied by our own heat capacities. For 19 oxide and nitride films the median was 0.8 too, but that range was 0.5 to 1.6, and it predicted the changes between one laboratory's films no better than assuming none. In–Zn and In–Ga–Zn oxides read 0.45 to 0.75, and no oxide of Hf or Zr could be checked. Other temperatures are nearly unchecked, and the cold values can be much lower still, as Si₃N₄'s was at 100 K.", "cautions": ["Some of these results are doubtful; see the notes after them."], "at_300_k_w_per_m_k": 0.894, "along_x_y_and_z_at_300_k_w_per_m_k": [0.85, 0.88, 0.952], "by_temperature_w_per_m_k": {"100 K": 0.392, "150 K": 0.57, "200 K": 0.71, "250 K": 0.815, "300 K": 0.894, "400 K": 0.995, "500 K": 1.05, "600 K": 1.09}, "notes_on_the_results": {"cautions": ["In this cell, some interpolated modes away from Γ are imaginary, and are left out."]}}, "dielectric_response": {"method": "Perturbation theory in r²SCAN+rVV10 by our DFT code, on a shifted 2×2×2 mesh, with the ions' part from the harmonic modes at Γ. One soft mode can dominate that part in a cell.", "known_error": "These weren't themselves checked against measurements. In 356 oxide cells both constants were a median 2% above those of a method in VASP, whose static constant erred by about 25% against measured oxides. That one was 1.6 to 1.8 times too high for five of nine films with much La or Zr, and only 0.4 to 0.6 of the four highest measured constants, those of Nb₂O₅, SrTa₂O₆, LaLuO₃ and a bismuth borate.", "electronic_dielectric_constant": 4.27, "static_dielectric_constant": 20.2, "mean_born_charges_e": {"Al": 3.05, "Hf": 4.97, "O": -2.38, "Ti": 4.81}}, "run_times": ["r²SCAN+rVV10 relaxation, perturbation theory with a field and Allen–Feldman sums in our DFT code (98 atoms): 576 s on 16 vCPUs (AMD EPYC)."]}